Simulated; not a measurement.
{"formula": "MnRhS4", "space_group": "P2_1/c", "property": "optical response and colour of a metal", "method": {"name": "r²SCAN", "program": "dft", "known_error": "In our tests on 21 metals, its reflectance near 633 nm missed the measured one by 4 percentage points in the median, but by 19 to 28 in copper, TiN and AuAl₂, and in an earlier test by 38 in VN."}, "notes": ["The spectrum is that of independent particles, without local fields or spin–orbit coupling. The free electrons' damping isn't calculated, but taken as 0.1 eV. The transitions between bands are smeared by 0.1 eV, and their lifetimes, which would smooth peaks and dips, are left out.", "A reflectance is a flat surface's at normal incidence, and the colour is that of its mirror reflection in daylight. They and ε are means over polarisations. The film is free-standing and has that mean ε, and the sunlight is AM1.5G. The sphere is far smaller than the wavelength, and a value for a range is a mean over photon energy. The dip is the lowest clear local minimum from 390 to 750 nm, and its place is only rough."], "caution": "Some of these results are doubtful; see the notes after them.", "structure": {"cell": {"a": 5.543, "b": 5.543, "c": 5.549, "beta": 90.56}, "sites": [["Mn", "2a", 0, 0, 0], ["Rh", "2d", 0.5, 0, 0.5], ["S", "4e", 0.102, 0.1214, 0.6233], ["S", "4e", 0.3728, 0.6073, 0.6057]], "relaxed_in": "r²SCAN", "starting_structure": "a calculated one from the Alexandria database"}, "values": {"unscreened_plasma_energy_of_free_electrons_eV": null, "polarisation_of_plasmon_and_onset": "none, as they are those of the mean ε", "lowest_plasmon_eV": null, "interband_onset_eV": 0.65, "reflectance_percent": {"450 nm": 42, "550 nm": 47, "633 nm": 50, "650 nm": 50}, "permittivity_at_633_nm": {"ε1": 9.9, "ε2": 20}, "dip_in_reflectance": {"wavelength_nm": 490, "reflectance_percent": 41}, "interband_ε2": {"0.5 eV": 0.51, "0.75 eV": 2.0, "1 eV": 10, "1.25 eV": 19, "1.5 eV": 25, "2 eV": 19, "3 eV": 17, "5 eV": 11}, "colour_CIELAB": {"L*": 74, "a*": 3, "b*": 5, "C*": 6}, "sunlight_absorbed_by_an_opaque_piece_percent": 51, "daylight_through_a_10_nm_film_percent": 26, "width_of_hyperbolic_range_eV": 0.0, "absorption_of_a_small_sphere_in_water_um2_per_um3": {"400 to 700 nm": 9.9, "700 to 1350 nm": 2.4}, "mean_interband_ε2_from_800_to_2500_nm": 12}, "ground_state": {"method": "r²SCAN", "program": "dft", "energy_above_hull_meV_per_atom": 102, "magnetic_order": "none"}, "notes_on_the_results": {"notes": ["In this method it is a semimetal, whose few free carriers depend on how the Fermi level is smeared. Their plasma energy comes out about 0.2 eV, which is too rough to count as a value, and the plasmon gets none either.", "Up to 8 eV, the mean ε₂ of the transitions between bands has local peaks of 26 at 1.6 eV and 17 at 3.1 eV. It first reaches 1 at 0.65 eV.", "At 633 nm, by axis, ε is −0.74 + 27i along a, 15 + 18i along b and 16 + 14i along c. Depending on the polarisation, the reflectance runs from 44 to 59%, a contrast of 15 points.", "The absorption of a small sphere of it in water has no strong, clear peak between 0.5 and 5 eV, but rises to 41 μm² per μm³ by 5 eV. The sphere's plasmon needs ε₁ near −3.5 and a small ε₂.", "From 6.29 eV to 7.27 eV, ε₁ is negative for one polarisation and positive for another, and that is the widest of several such stretches. But to count as hyperbolic it has to be larger in size than ε₂ in both, and no such range is 0.05 eV wide. Within that stretch it comes nearest at 6.80 eV, where ε is −0.76 + 6.6i along b and 0.78 + 6.3i at 19° from a.", "The remaining notes are on the crystal's structure and ground state.", "The ground state's bands, in r²SCAN, touch or overlap only slightly, and that functional can close a real gap."]}, "run_times": {"this_property": ["r²SCAN single point with independent-particle optics (12 atoms, 360 k-points, 73 empty bands, k·p interpolation between the k-points): 13 min on 16 vCPUs (AMD EPYC)."]}}